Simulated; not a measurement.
{"formula": "Ca3ZnO4", "space_group": "P4/mmm", "property": "Seebeck coefficient against doping and temperature", "of": {"carriers": "electrons"}, "method": {"name": "Boltzmann equation at a constant relaxation time, on HSE06's bands with spin–orbit coupling, as our own script fitted them to its levels and r²SCAN's", "program": "The DFT code and BoltzTraP2 26.3.1", "known_error": "In our only tests with gaps over 1 eV in r²SCAN, on three oxides and TiCoSb, whose gaps reach 2.2 eV, it fell short of all 14 measured coefficients, typically by a third. Our checks add no k-points between the lines that a note describes, so a value can occasionally be off by several times what they show, above all where many bands cross near an edge, as in a supercell."}, "notes": ["Each mass is that of one parabolic band with as many electrons and the same conductivity or Seebeck coefficient.", "The values without an axis are for grains of all orientations side by side.", "While one sign of carrier conducts, the coefficient depends on how the relaxation time changes with energy, and not on its length. The second set of values has scattering in proportion to the density of states, which in doped crystals missed measurements by more, nearly always falling short, and sometimes had the wrong sign.", "The highest power factor is sought among the dopings of 10¹⁷ to 10²¹ per cm³ that give the coefficient the carriers' own sign, and leave the Fermi level within 0.5 eV of the gap.", "Doping only moves the Fermi level in the static crystal's bands, which is crude at 10²¹ per cm³. Phonon drag and polarons are left out, and whether the crystal can be so doped or so heated isn't calculated.", "The remaining notes are on the crystal's structure and ground state.", "The gap in r²SCAN is typically 20 to 30% too narrow, by our tests."], "caution": "Some of these results are doubtful; see the notes after them.", "values": {"net_doping_per_cm3": [1e+18, 1e+19, 1e+20, 1e+21], "seebeck_coefficient_microvolt_per_K": {"300 K": [-375, -188, -56, null], "600 K": [-466, -272, -106, null], "900 K": [-520, -324, -145, null]}, "seebeck_coefficient_with_scattering_by_density_of_states_microvolt_per_K": {"300 K": [-328, -146, -32, null], "600 K": [-416, -224, -67, null], "900 K": [-467, -271, -97, null]}, "seebeck_coefficient_by_axis_microvolt_per_K": {"a": {"300 K": [-376, -189, -58, null], "600 K": [-469, -274, -110, null], "900 K": [-525, -329, -152, null]}, "c": {"300 K": [-373, -185, -52, null], "600 K": [-460, -266, -97, null], "900 K": [-509, -312, -129, null]}}, "conductivity_over_relaxation_time_1e18_per_ohm_m_s": {"300 K": [0.069, 0.68, 6.3, null], "600 K": [0.066, 0.66, 6.2, null], "900 K": [0.063, 0.63, 5.9, null]}, "conductivity_over_relaxation_time_by_axis_1e18_per_ohm_m_s": {"a": {"300 K": [0.068, 0.67, 6.4, null], "600 K": [0.066, 0.65, 6.3, null], "900 K": [0.064, 0.64, 6.2, null]}, "c": {"300 K": [0.072, 0.7, 6.2, null], "600 K": [0.067, 0.66, 5.9, null], "900 K": [0.061, 0.61, 5.5, null]}}, "fermi_level_above_the_conduction_band_bottom_eV": {"300 K": [-0.05, 0.03, 0.18, null], "600 K": [-0.15, -0.02, 0.17, null], "900 K": [-0.27, -0.09, 0.15, null]}, "conductivity_mass_in_electron_masses": {"300 K": [0.41, 0.41, 0.45, null], "600 K": [0.43, 0.43, 0.46, null], "900 K": [0.45, 0.45, 0.48, null]}, "seebeck_mass_in_electron_masses": {"300 K": [0.4, 0.4, 0.41, null], "600 K": [0.4, 0.4, 0.41, null], "900 K": [0.41, 0.41, 0.42, null]}, "highest_power_factor_over_relaxation_time_1e10_W_per_m_K2_s": {"300 K": 2.6, "600 K": 7.1, "900 K": 12}, "doping_at_that_power_factor_per_cm3": {"300 K": 2e+19, "600 K": 6e+19, "900 K": 1e+20}, "seebeck_coefficient_at_that_power_factor_microvolt_per_K": {"300 K": -131, "600 K": -136, "900 K": -140}, "gap_of_these_bands_eV": 3.97}, "structure": {"cell": {"a": 3.335, "c": 9.232}, "sites": [["Ca", "1a", 0, 0, 0], ["Ca", "2h", 0.5, 0.5, 0.263], ["Zn", "1b", 0, 0, 0.5], ["O", "1c", 0.5, 0.5, 0], ["O", "1d", 0.5, 0.5, 0.5], ["O", "2g", 0, 0, 0.2666]], "relaxed_in": "r²SCAN", "starting_structure": "a calculated one from the Alexandria database"}, "ground_state": {"method": "r²SCAN", "program": "dft", "energy_above_hull_meV_per_atom": 84, "magnetic_order": "none"}, "notes_on_the_results": {"notes": ["The bands are r²SCAN's, corrected by a fit to HSE06's own levels at 60 k-points. Near the edges the fit misses a point that is left out of it by about 4 meV, on average.", "The bands have a gap of 3.97 eV, against a gap of 3.01 eV in r²SCAN with spin–orbit coupling.", "Within 0.3 eV of their bottom, the conduction bands have minima at Γ (one valley).", "The sums count the calculated bands' states within 1.2 eV of the band edges, with BoltzTraP2's limit on the Fermi function's argument (fd._FD_XMAX) set to 60. For the second set, our script finds the mean squared velocity at each energy in bins of 0.005 meV, on up to eight randomly shifted k-meshes.", "BoltzTraP2 interpolated the bands from 577 k-points that symmetry leaves distinct, and misses further points near the edges by about 1 meV. The crystal's lattice planes lie up to 9.2 Å apart, so each k-point near a band edge was put on a line of 12 across the zone, at right angles to those planes. As a check, the sums were repeated with lines of half as many, and with a Fourier series that is smoother from one line to the next, each time with other random shifts. That changes the given tables of Seebeck coefficients and conductivities by 1% or less, with a coefficient's size taken as at least 86 μV/K and at most 500.", "A null Seebeck coefficient at one doping is where the Fermi level would lie over 0.5 eV beyond the gap, which wasn't calculated."]}, "run_times": {"this_property": ["r²SCAN+SOC single point with band energies, 3 runs (8 atoms, 100 k-points): from 9 s (bands at 50 k-points) to 16 s (bands at 163 k-points) on 16 vCPUs (AMD EPYC), summing to 36 s.", "r²SCAN+SOC single point with band energies, 3 runs (8 atoms, 100 k-points): from 10 s (bands at 12 k-points) to 12 s (bands at 10 k-points) on 4 vCPUs (AMD EPYC), summing to 34 s.", "Gaussian-process model of a hybrid's correction to the bands, 3 runs: 2 to 3 s each on 4 vCPUs, summing to 7 s.", "HSE06+SOC single point with band energies, 2 runs (8 atoms, 50 k-points, light settings): 25 s (bands at 20 k-points) and 33 s (bands at 28 k-points) on 16 vCPUs (AMD EPYC).", "r²SCAN+SOC single point with band energies, 2 runs (8 atoms, 100 k-points, bands at 164 k-points): 11 s each on 16 vCPUs (AMD EPYC).", "BoltzTraP2, band interpolation and Boltzmann transport, 3 runs (8 atoms, 10 bands): from 29 s (577 irreducible k-points) to 33 s (371 irreducible k-points) on 4 vCPUs (AMD EPYC), summing to 94 s.", "BoltzTraP2, band interpolation and search for valleys (8 atoms, 10 bands, 255 irreducible k-points): 5 s on 4 vCPUs (AMD EPYC).", "Together these used 40 vCPU-minutes."]}}